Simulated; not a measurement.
{"film": "amorphous Sn–Zn oxide (Sn:Zn = 1:1)", "defect": "one added H", "series": "Added H atoms in amorphous Sn–Zn oxide (Sn:Zn = 1:1), from site to site", "method": "Plane-wave PAW DFT in our DFT code, at the one k-point (¼, ¼, ¼) and at the film's own fixed lattice. r²SCAN found the structures, with the middle of a smooth cutoff at 330 eV in the searches and then at 540 eV. HSE06, DD-PBE0 and HISS are single points at those structures, at 510 eV. DD-PBE0 has 1/ε∞ = 0.263 of exact exchange, by the film's calculated ε∞, and HISS is a double range-separated hybrid. An even number of electrons was relaxed without spin, and then tested for a lower magnetic state in r²SCAN, but in the hybrids only at saddles with a narrow gap. \"HSE06, relaxed\" is no single point, but has each structure converged again in HSE06. At each charge DFT relaxed starting structures about the site, and for a full shell that stayed there a learned potential proposed more. The lowest form at the site was taken, which needn't be the lowest in the cell. Where hops were searched, it then settled, step by step, into any lower minimum that it reaches with its electrons kept, either over less than 0.2 eV or, if that minimum is no hop away, by a way no higher than its lowest hop. Values are for the settled form unless they say otherwise. H was searched throughout one sphere, of radius 3.5 Å about an O, so its forms lie at different places. At +1 it's a hydroxyl. At −1 it was searched as H⁻ on metal, and separately as a hydroxyl beside two electrons that metals trap within 4.2 Å of the H, and a level takes the lower of those in each method unless it says otherwise. That second search mostly began by drawing two metals together as the O between them made way, or by making room for a lone pair on any Sn, Sb or Ge. It had no learned potential, hops or settling, so how fast its form arises is unknown, and charge 0 wasn't started from it. A hop moves an O or H by over 1.5 Å to another site, or changes what an H is bonded to. It keeps any trapped electrons at every minimum and saddle on its way, and in r²SCAN has a barrier back of at least 0.15 eV. Its barrier is r²SCAN's highest saddle over the start, with no zero-point energy or correction for images. Where it has several, those within 0.1 eV of that one were tested too, and some lower ones, as where its prefactor is large. Its rate adds the waiting time over any of them that lengthens the wait by a quarter or more in some method. An untested one may still be the slowest. A rate is along that one way, and counts no time in any minimum but the start. A hop's end may fall further. A single hop may be undone, so these aren't the activation energies of diffusion. Climbing-image nudged elastic bands (NEBs) ran towards the likeliest neighbouring minima. A saddle was sought at each hump, and any that converged was relaxed down both sides, until saddles, or NEBs with no hump, joined the two ends, or a few rounds had run. The lowest hops found are given, with each sort of end in turn. Rates are from harmonic transition-state theory with quantum modes and no thermal expansion, times Skodje and Truhlar's tunnelling factor for a parabolic barrier. A prefactor is one saddle's rate divided by exp(−barrier/kT), so it includes the zero-point energy, which the barrier leaves out. Every method's rate has r²SCAN's prefactor, in which any other mode within 15 cm⁻¹ of zero counts as 15. The modes are the whole cell's, at the lower cutoff. Structures and charges are r²SCAN's. A metal counts as bonded to O and to H within 2.6 and 2.35 Å for Sn and 2.5 and 2.25 Å for Zn. A bond to O is broken or made if it passes that by 0.15 Å on both sides. Coordinates are in Å from the O, the vacant site, the H or the middle of two H.", "film's_making": "The film is modelled by 6 cubic and periodic cells of 155 atoms, with no surface and no hydrogen of their own. They're fully oxidised (Sn at +4, Zn at +2), so no cation dopes them, and they have no carriers. A learned potential cooled each from a melt, at 30 K/ps from 1,900 to 700 K, at no pressure. Its cations began mixed at random, and cells so small can't show whether they would separate. r²SCAN relaxed the cells to zero pressure, though a cube keeps a shear stress, mostly of 1 to 2 GPa, and aged them: it put a vacancy (neutral, and +2) or a proton at each O, or a hydride beside each metal atom, relaxed, undid that and relaxed again, and kept forms that were over 0.04 eV lower with no O–O or metal–metal bond. A wider search can still find lower ones. A sputtered or ALD film isn't made so, and its structure may differ.", "known_errors": "A random sample of defects was repeated, across some tens of amorphous oxides of In or Sn with various other cations. At the same structures, 55 r²SCAN barriers differed in VASP by 0.04 eV (root mean square; 5% of their mean). Against the RPA at the same structures, 227 barriers differed by 14% of their mean in r²SCAN, 8% in HSE06, 7% in DD-PBE0 and 18% in HISS (root mean squares). On average r²SCAN's were 7% lower, and HISS's 7% higher. The following tests are of the same methods in amorphous In–Ga–Zn oxides, and not in this film. At 34 sites r²SCAN's search was repeated with twice the effort and another seed. Of their 50 lowest barriers, 37 stayed within 0.05 eV. The rest moved by a median of 24%, and three several-fold, mostly as the defect began in another form. At the full cutoff and with opposite finite differences, 12 hops' r²SCAN prefactors moved by 0.08 of a decade (root mean square; 20%), but the harmonic approximation itself wasn't tested. Converged again in cells eight times as large, in r²SCAN at the lower cutoff, 61 barriers moved by 0.10 eV (root mean square; 12% of their mean), and most where the defect rearranges the film widely. Nine more had saddles whose filled level lay over r²SCAN's conduction edge or within 0.3 eV of it, and at least four of those ionised. Even with their electrons kept at the defect, the nine fell by 25% on average (17% in HSE06 at those structures), and two by over 75%. ", "lab_check": "Nothing that this method gives for defects in this film has been checked against measurements. Against six measured amorphous oxides with Sn or Mg, HSE06's gaps were on average 31% too narrow, and HISS's and DD-PBE0's 12 and 15% off (root mean squares). What follows is of the same method in oxides of In, Ga and Zn alone. We found no measurement of single hops in a film, or of H⁻'s, so only H⁺'s long-range diffusion was tested. For H⁺ in crystalline In₂O₃, HSE06's diffusivity at 450 °C was 6 times the measured one, within our bar of 30 times, but its activation energy was 44% (0.21 eV) too high, which misses our bar of 25%. In amorphous InGaZnO₄, HSE06's diffusivity (a geometric mean of eight cells) was off from four measured ones by a factor of 12 (from the logarithms' root mean square), within the bar of 30, being about 12 times too low at 100 °C and 19 times too high at 400. Its activation energy was 54% (0.44 eV) over the slope through those four, which misses the bar of 25%, and the other methods' were 46 to 68% over. The search was widened after the first comparison, in which HSE06 had a factor of 14 and 61%. The four are from one study, by way of a later paper's figure, of films rich in H whose ratio we took to be 1:1:1, and don't lie on one line: deuterium's slope up to 200 °C is 0.89 eV, and H's from 300 °C is 1.29. In crystalline ZnO, where we set no bar as measured slopes disagree, HSE06's diffusivity at 300 °C was about 85 times two measured ones, which traps may lower. Models of films' anneals and transistors' drift that were built on like calculations have missed their tests against measurements.", "cell": {"atoms": "Sn31 Zn31 O93", "side_Å": 12.45, "film's_density_g/cm³": 6.2}, "site": "cell 3, site 98, an O that was chosen at random, apart from its cell's others", "charges": [{"charge": "+1", "start": {"hydrogen_is": "a hydroxyl", "hydrogen": [{"nearest_O_Å": 1.043, "next_O_Å": 1.39, "between_those_O_Å": 2.4, "nearest_O's_metals": "Sn at 2.02 Å (5 O), Sn at 2.12 Å (6 O)", "Bader_charge_e": 0.65}]}, "search": "19 relaxations at neighbouring places, 38 NEBs and 27 saddles", "hops": [{"hop": "the proton moves to another O", "saddles_on_the_way": 2, "at_the_highest": "H turns on its O", "H_moves_Å": [2.51], "film's_change": {"furthest_move": "Zn by 1.66 Å", "move_over_0.5_Å": "3 Zn and 1 O", "bonds_broken": "7 Zn–O", "bonds_made": "1 Sn–O and 4 Zn–O"}, "saddle": {"its_unstable_mode_moves_most": "H", "hydrogen": [{"nearest_O_Å": 0.972, "next_O_Å": 1.92, "between_those_O_Å": 2.7, "nearest_O's_metals": "Sn at 2.04 Å (5 O), Sn at 2.11 Å (6 O)", "Bader_charge_e": 0.64}], "atoms_within_3.5_Å_of_the_moving_H_xyz": "H 0.00 0.00 0.00; O 0.06 -0.94 0.25; O 0.78 1.63 0.66; O -1.56 1.47 -0.39; Sn -0.98 -1.46 2.00; Sn 1.82 -1.97 0.22; Sn 0.10 2.45 -1.25; O 0.16 0.98 -2.59; O -1.44 -1.80 -1.59; O -1.37 0.48 2.43; Sn -1.10 2.26 1.51; Zn -2.43 0.34 -1.76; O 2.30 -1.46 -1.65; O 1.05 -2.08 2.23; Zn 1.73 -0.09 -2.87", "imaginary_wavenumber_cm⁻¹": 465}, "end": {"hydrogen_is": "a hydroxyl", "hydrogen": [{"nearest_O_Å": 1.029, "next_O_Å": 1.49, "between_those_O_Å": 2.51, "nearest_O's_metals": "Sn at 2.13 Å (6 O), Sn at 2.26 Å (6 O), Sn at 2.28 Å (6 O)", "Bader_charge_e": 0.64}]}, "end_over_the_start_eV": {"r²SCAN": 0.18, "HSE06": 0.08, "DD-PBE0": 0.07, "HISS": -0.1, "HSE06, relaxed": 0.08}, "barrier_eV": {"r²SCAN": 0.38, "HSE06": 0.38, "DD-PBE0": 0.37, "HISS": 0.34, "HSE06, relaxed": 0.37}, "barrier's_range_across_methods": {"eV": 0.04, "percent_of_their_mean": 10}, "zero-point_change_eV": -0.01, "other_saddles_that_slow_it": [{"over_r²SCAN's_highest_eV": {"r²SCAN": -0.09, "HSE06": -0.11, "DD-PBE0": -0.1, "HISS": -0.07}, "imaginary_wavenumber_cm⁻¹": 44, "zero-point_change_eV": 0.01, "prefactor_THz": {"100 °C": 1.4, "250 °C": 1.6, "400 °C": 1.7}}], "rates": {"100 °C": {"prefactor_THz": 30.0, "log10_of_the_rate_per_second": {"r²SCAN": 8.0, "HSE06": 8.1, "DD-PBE0": 8.2, "HISS": 8.3, "HSE06, relaxed": 8.2}, "range_in_decades": 0.3, "H's_rate_over_D's": 1.0}, "250 °C": {"prefactor_THz": 38.0, "log10_of_the_rate_per_second": {"r²SCAN": 9.3, "HSE06": 9.4, "DD-PBE0": 9.4, "HISS": 9.5, "HSE06, relaxed": 9.5}, "range_in_decades": 0.2, "H's_rate_over_D's": 1.0}, "400 °C": {"prefactor_THz": 45.0, "log10_of_the_rate_per_second": {"r²SCAN": 10.0, "HSE06": 10.1, "DD-PBE0": 10.1, "HISS": 10.2, "HSE06, relaxed": 10.2}, "range_in_decades": 0.2, "H's_rate_over_D's": 1.0}}, "notes": ["Its rates, and H's over D's (in r²SCAN), count the other saddle given too, while the barrier and the prefactor beside them are those of r²SCAN's highest alone. A height over it is from single points at both saddles, as the search left them, with spin tested only at a narrow gap. Relaxed HSE06 takes HSE06's."]}, {"hop": "the proton moves to another O", "saddles_on_the_way": 4, "H_moves_Å": [3.87], "film's_change": {"furthest_move": "Zn by 1.77 Å", "move_over_0.5_Å": "2 Zn", "bonds_broken": "1 Sn–O and 5 Zn–O", "bonds_made": "5 Zn–O"}, "saddle": {"its_unstable_mode_moves_most": "Zn", "hydrogen": [{"nearest_O_Å": 0.973, "next_O_Å": 2.12, "between_those_O_Å": 2.79, "nearest_O's_metals": "Zn at 2.03 Å (4 O), Sn at 2.27 Å (6 O), Zn at 2.33 Å (4 O)", "Bader_charge_e": 0.56}], "atoms_within_3.5_Å_of_the_moving_H_xyz": "H 0.00 0.00 0.00; O 0.05 0.77 -0.59; O 0.66 -0.03 2.02; Zn 0.39 -0.49 -2.13; Sn 0.98 1.80 1.22; O 1.96 -1.49 -0.21; O -0.85 -2.36 0.86; O -2.08 -1.06 -1.35; Sn 1.10 -2.00 1.56; Zn -2.08 1.69 -0.76; Sn -2.48 -1.24 0.68; O -0.92 2.43 1.51; O 2.77 1.16 0.25; O -2.96 0.75 0.72; O 0.62 -2.43 -2.13; Sn 2.31 1.98 -1.63; O 2.10 0.36 -2.75", "imaginary_wavenumber_cm⁻¹": 64}, "end": {"hydrogen_is": "a hydroxyl", "hydrogen": [{"nearest_O_Å": 1.027, "next_O_Å": 1.46, "between_those_O_Å": 2.49, "nearest_O's_metals": "Zn at 1.99 Å (4 O), Sn at 2.03 Å (5 O)", "Bader_charge_e": 0.64}]}, "end_over_the_start_eV": {"r²SCAN": -0.12, "HSE06": -0.28, "DD-PBE0": -0.29, "HISS": -0.46, "HSE06, relaxed": -0.27}, "barrier_eV": {"r²SCAN": 1.23, "HSE06": 1.17, "DD-PBE0": 1.16, "HISS": 1.09, "HSE06, relaxed": 1.17}, "barrier's_range_across_methods": {"eV": 0.14, "percent_of_their_mean": 12}, "zero-point_change_eV": 0.03, "rates": {"100 °C": {"prefactor_THz": 15.0, "log10_of_the_rate_per_second": {"r²SCAN": -3.5, "HSE06": -2.6, "DD-PBE0": -2.4, "HISS": -1.6, "HSE06, relaxed": -2.6}, "range_in_decades": 1.9, "H's_rate_over_D's": 0.7}, "250 °C": {"prefactor_THz": 25.0, "log10_of_the_rate_per_second": {"r²SCAN": 1.5, "HSE06": 2.2, "DD-PBE0": 2.3, "HISS": 2.9, "HSE06, relaxed": 2.2}, "range_in_decades": 1.3, "H's_rate_over_D's": 0.7}, "400 °C": {"prefactor_THz": 34.0, "log10_of_the_rate_per_second": {"r²SCAN": 4.3, "HSE06": 4.8, "DD-PBE0": 4.9, "HISS": 5.3, "HSE06, relaxed": 4.8}, "range_in_decades": 1.0, "H's_rate_over_D's": 0.8}}}, {"hop": "the proton moves to another O", "saddles_on_the_way": 3, "H_moves_Å": [4.47], "film's_change": {"furthest_move": "Zn by 1.70 Å", "move_over_0.5_Å": "3 Zn and 1 O", "bonds_broken": "1 Sn–O and 8 Zn–O", "bonds_made": "1 Sn–O and 4 Zn–O"}, "saddle": {"its_unstable_mode_moves_most": "H", "hydrogen": [{"nearest_O_Å": 1.199, "next_O_Å": 1.29, "between_those_O_Å": 2.37, "nearest_O's_metals": "Zn at 2.02 Å (4 O), Sn at 2.04 Å (5 O), Sn at 2.22 Å (6 O)", "Bader_charge_e": 0.61}], "atoms_within_3.5_Å_of_the_moving_H_xyz": "H 0.00 0.00 0.00; O 0.19 -0.85 -0.83; O -0.75 0.35 0.99; O 0.98 1.74 -0.55; Sn -0.87 -1.70 0.94; Sn -0.91 2.29 0.38; Zn -1.00 -0.16 -2.30; O -1.55 1.52 -1.51; O 1.16 -2.17 1.09; Sn 1.89 -1.97 -0.93; O 2.34 0.57 1.87; Sn 2.81 1.86 0.33; O -2.76 -1.95 0.16; Sn 0.28 2.46 -2.42", "imaginary_wavenumber_cm⁻¹": 1186}, "end": {"hydrogen_is": "a hydroxyl", "hydrogen": [{"nearest_O_Å": 0.997, "next_O_Å": 1.65, "between_those_O_Å": 2.64, "nearest_O's_metals": "Sn at 2.07 Å (6 O), Sn at 2.12 Å (6 O)", "Bader_charge_e": 0.63}]}, "end_over_the_start_eV": {"r²SCAN": 0.27, "HSE06": 0.11, "DD-PBE0": 0.09, "HISS": -0.18, "HSE06, relaxed": 0.11}, "barrier_eV": {"r²SCAN": 1.38, "HSE06": 1.26, "DD-PBE0": 1.25, "HISS": 1.11, "HSE06, relaxed": 1.27}, "barrier's_range_across_methods": {"eV": 0.27, "percent_of_their_mean": 22}, "zero-point_change_eV": -0.01, "rates": {"100 °C": {"prefactor_THz": 15.0, "log10_of_the_rate_per_second": {"r²SCAN": -5.5, "HSE06": -3.9, "DD-PBE0": -3.8, "HISS": -1.8, "HSE06, relaxed": -3.9}, "range_in_decades": 3.7, "H's_rate_over_D's": 4.2}, "250 °C": {"prefactor_THz": 6.5, "log10_of_the_rate_per_second": {"r²SCAN": -0.5, "HSE06": 0.6, "DD-PBE0": 0.7, "HISS": 2.1, "HSE06, relaxed": 0.6}, "range_in_decades": 2.6, "H's_rate_over_D's": 2.4}, "400 °C": {"prefactor_THz": 4.7, "log10_of_the_rate_per_second": {"r²SCAN": 2.3, "HSE06": 3.2, "DD-PBE0": 3.3, "HISS": 4.3, "HSE06, relaxed": 3.2}, "range_in_decades": 2.0, "H's_rate_over_D's": 1.9}}}]}, {"charge": "−1", "start": {"hydrogen_is": "a hydroxyl", "hydrogen": [{"nearest_O_Å": 0.979, "next_O_Å": 2.63, "between_those_O_Å": 2.99, "nearest_O's_metals": "Sn at 2.09 Å (6 O), Zn at 2.10 Å (4 O)", "Bader_charge_e": 0.51}], "trapped_electrons": {"of_the_highest_filled_level": "Sn with 3 O has 25% (and gains 1.01 e)"}}, "search": "43 relaxations at neighbouring places, 19 NEBs and 15 saddles", "ionising": "It can give electrons to the conduction band. In r²SCAN the lowest such way found has its top 0.55 eV over the start. That is only an upper bound, and has no rate, since the band lies well over its true edge at this k-point. That way is lower than any hop that was found at this charge, so in r²SCAN it would probably ionise first.", "hops": [{"hop": "from a hydroxyl to H on metal", "saddles_on_the_way": 1, "H_moves_Å": [2.3], "film's_change": {"furthest_move": "O by 0.99 Å", "move_over_0.5_Å": "2 O, 1 Zn and 1 Sn", "bonds_broken": "2 Zn–O", "bonds_made": "2 Sn–O and 3 Zn–O"}, "saddle": {"its_unstable_mode_moves_most": "H", "hydrogen": [{"nearest_O_Å": 2.139, "its_metals": "Sn at 1.67 Å (4 O), Zn at 2.04 Å (4 O)", "Bader_charge_e": -0.28}], "atoms_within_3.5_Å_of_the_moving_H_xyz": "H 0.00 0.00 0.00; Sn -0.67 -0.10 1.52; Zn 1.06 -0.88 -1.50; O 2.14 -0.07 -0.10; O -0.10 0.45 -2.31; O -1.46 1.87 0.54; Zn -1.34 1.68 -1.46; O -0.21 -2.36 -1.14; O 0.00 -2.00 1.82; O -2.64 -0.29 1.56; O 0.16 0.37 3.29; O 0.34 2.85 -1.69; Zn -0.10 3.21 0.96; Sn 0.72 -3.36 0.38", "imaginary_wavenumber_cm⁻¹": 218}, "end": {"hydrogen_is": "H on metal", "hydrogen": [{"nearest_O_Å": 2.28, "its_metals": "Sn at 1.72 Å (5 O), Zn at 2.18 Å (4 O)", "Bader_charge_e": -0.36}]}, "end_over_the_start_eV": {"r²SCAN": 1.3, "HSE06": 1.41, "DD-PBE0": 1.41, "HISS": 1.38, "HSE06, relaxed": 1.41}, "barrier_eV": {"r²SCAN": 1.6, "HSE06": 1.67, "DD-PBE0": 1.66, "HISS": 1.61, "HSE06, relaxed": 1.67}, "barrier's_range_across_methods": {"eV": 0.07, "percent_of_their_mean": 5}, "zero-point_change_eV": -0.08, "rates": {"100 °C": {"prefactor_THz": 28.0, "log10_of_the_rate_per_second": {"r²SCAN": -8.1, "HSE06": -9.1, "DD-PBE0": -9.0, "HISS": -8.3, "HSE06, relaxed": -9.1}, "range_in_decades": 1.0, "H's_rate_over_D's": 2.6}, "250 °C": {"prefactor_THz": 14.0, "log10_of_the_rate_per_second": {"r²SCAN": -2.2, "HSE06": -2.9, "DD-PBE0": -2.9, "HISS": -2.4, "HSE06, relaxed": -3.0}, "range_in_decades": 0.7, "H's_rate_over_D's": 2.0}, "400 °C": {"prefactor_THz": 9.4, "log10_of_the_rate_per_second": {"r²SCAN": 1.0, "HSE06": 0.5, "DD-PBE0": 0.5, "HISS": 0.9, "HSE06, relaxed": 0.5}, "range_in_decades": 0.6, "H's_rate_over_D's": 1.8}}}, {"hop": "the proton moves to another O", "saddles_on_the_way": 1, "H_moves_Å": [4.42], "film's_change": {"furthest_move": "O by 0.51 Å", "move_over_0.5_Å": "1 O", "bonds_made": "1 Zn–O"}, "saddle": {"its_unstable_mode_moves_most": "H", "hydrogen": [{"nearest_O_Å": 1.522, "its_metals": "Sn at 1.73 Å (4 O), Zn at 2.15 Å (4 O)", "Bader_charge_e": -0.11}], "atoms_within_3.5_Å_of_the_moving_H_xyz": "H 0.00 0.00 0.00; O 0.04 -0.31 1.49; Sn -0.33 -0.57 -1.60; Zn 1.12 1.50 1.07; O -0.34 2.50 0.26; O 0.21 -2.52 -0.98; Sn 1.61 -1.50 1.91; Zn -1.69 -0.36 2.37; O -1.30 1.19 -2.44; O -2.36 -1.04 -1.59; Zn -0.10 2.58 -1.75; O 1.44 -0.45 -2.74; O 1.86 2.20 -1.44; O 2.76 0.32 1.63; Zn -2.26 2.29 0.93", "imaginary_wavenumber_cm⁻¹": 602}, "end": {"hydrogen_is": "a hydroxyl", "hydrogen": [{"nearest_O_Å": 0.981, "next_O_Å": 2.03, "between_those_O_Å": 2.98, "nearest_O's_metals": "Zn at 2.11 Å (4 O), Sn at 2.13 Å (6 O), Sn at 2.58 Å (4 O)", "Bader_charge_e": 0.58}], "trapped_electrons": {"of_the_highest_filled_level": "Sn with 4 O has 28% (and gains 0.97 e)"}}, "end_over_the_start_eV": {"r²SCAN": 0.72, "HSE06": 0.81, "DD-PBE0": 0.83, "HISS": 1.02, "HSE06, relaxed": 0.81}, "barrier_eV": {"r²SCAN": 1.7, "HSE06": 1.87, "DD-PBE0": 1.9, "HISS": 2.04, "HSE06, relaxed": 1.87}, "barrier's_range_across_methods": {"eV": 0.34, "percent_of_their_mean": 18}, "zero-point_change_eV": -0.17, "rates": {"100 °C": {"prefactor_THz": 200.0, "log10_of_the_rate_per_second": {"r²SCAN": -8.7, "HSE06": -11.0, "DD-PBE0": -11.4, "HISS": -13.2, "HSE06, relaxed": -10.9}, "range_in_decades": 4.5, "H's_rate_over_D's": 4.3}, "250 °C": {"prefactor_THz": 50.0, "log10_of_the_rate_per_second": {"r²SCAN": -2.7, "HSE06": -4.4, "DD-PBE0": -4.6, "HISS": -5.9, "HSE06, relaxed": -4.3}, "range_in_decades": 3.2, "H's_rate_over_D's": 2.8}, "400 °C": {"prefactor_THz": 25.0, "log10_of_the_rate_per_second": {"r²SCAN": 0.7, "HSE06": -0.6, "DD-PBE0": -0.8, "HISS": -1.8, "HSE06, relaxed": -0.6}, "range_in_decades": 2.5, "H's_rate_over_D's": 2.3}}, "notes": ["At the end, in r²SCAN, the highest filled level lies over the conduction edge or within 0.3 eV of it, so in a larger cell the band may take its electrons."]}]}], "note_on_the_runs": "A run of rough relaxations has up to four, with the time of all and the steps of the longest.", "run_times": ["rough r²SCAN relaxations of a search, in our DFT code, 17 runs (156 atoms): 330 to 1,064 s each on 4 vCPUs (AMD EPYC, Intel Xeon).", "rough r²SCAN bands, with their saddles and descents, in our DFT code, 57 runs (156 atoms): 185 to 3,842 s each on 4 vCPUs (AMD EPYC, Intel Xeon).", "r²SCAN saddle search and single point, in our DFT code, 5 runs (156 atoms): 234 to 462 s each on 8 vCPUs (AMD EPYC, Intel Xeon).", "single points in HSE06, DD-PBE0, HISS, with the search for lower states, in our DFT code, 10 runs (156 atoms): 36 to 103 s each on one H100.", "HSE06 saddle search and single point, in our DFT code, 5 runs (156 atoms): 24 to 35 s each on one H100.", "r²SCAN relaxation and single point, in our DFT code, 6 runs (156 atoms): 262 to 795 s each on 8 vCPUs (AMD EPYC, Intel Xeon).", "HSE06 relaxation and single point, in our DFT code, 5 runs (156 atoms): 19 to 34 s each on one H100.", "the whole cell's rough r²SCAN force constants, by finite differences, in our DFT code, 8 runs (156 atoms): 145 to 214 s each on one H100.", "single points in r²SCAN, HSE06, DD-PBE0, HISS, with the search for lower states, in our DFT code, 2 runs (156 atoms): 38 to 63 s each on one H100."]}